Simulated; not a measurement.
{"material": "Bi on AlN(000-1)", "family": "contacts to nitride semiconductors", "design": {"semiconductor": "AlN", "face": "(000-1)", "contact": "Bi"}, "name": "Bi on AlN(000-1)", "semiconductor": "AlN", "semiconductor_face": "(000-1)", "contact": "Bi", "contact_structure": "arsenic type", "contact_space_group": "R-3m", "spin": "none, so any magnetic order is left out", "terminating_element": null, "segregated_element": null, "method": "Periodic cells of alternating semiconductor and contact, each with two interfaces and its own orientation of the contact, which takes the strain. The learned potential PET-MAD chose each cell's endings and arrangement. Our DFT code then relaxed all but the semiconductor's middle in r²SCAN (PAW, 480 eV). A barrier joins r²SCAN's Fermi level to the bulk's HSE06 band edges through the electrostatic potential in that middle, with spin–orbit coupling in the valence edge. It is the named face's, and the interface energy is the mean of that face's and the opposite one's. The interface energy is against the bulk semiconductor and the strained contact, whose strain energy is the learned potential's, at the chemical potentials given, which are in the middle of any range that is left free, and against the pure element for any added atoms. That with no reservoir has each cell at the potentials that favour it least, of those that the two crystals allow. A relaxation has settled once its forces are under 0.12 eV/Å and the next step promises under 0.03 eV, or once they are under 0.35 eV/Å and two steps have gained under 0.03 eV.", "check_against_measurements": {"summary": "This method failed its comparison with measurements on such contacts. Against published electron barriers of 13 contacts on GaN and AlN, it was 1.16 eV off (root mean square), though studies of n-type and p-type layers differ by more than that among themselves. Within one study, the difference between two contacts was 1.00 eV off, which is worse than the 0.42 eV of predicting none. AlGaN₂, BN, most compounds and interface energies are unchecked. That comparison came before the search was made to favour stoichiometric faces, and a rerun of most of its cases was still worse than predicting none. The calculated gaps of GaN and AlN are 3.15 and 5.61 eV, against a measured 3.43 (Liu et al., MRS Proceedings) and 6.02 (Physical Review B 82, 075208, 2010). So these values are this method's, and aren't known to be a real contact's.", "properties": {}}, "notes": ["on this polar face the barrier is rough, as the potential's slope in the semiconductor's middle is followed in a straight line to the face", "every interface is clean and at 0 K; the search lets the outer 3 to 4 Å of each crystal mix, which for a reactive metal can take up most or all of the contact, as that may be only 11 Å thick", "the search is short and can miss the lowest arrangement, and the barriers have no image lowering or band bending", "the k-mesh is shifted to leave out the zone's centre, so states at a band's very edge aren't sampled; a negative barrier means that the Fermi level lies in the band, and its size is rough", "VASP supplied the band edges' small steps from the k-mesh to the true extrema, and the spin–orbit shift", "in choosing the cells, any more or less N than a stoichiometric face has was priced at whichever end of the semiconductor's range of chemical potentials favours it least", "the search could add or remove outer atoms, so the element that meets the contact needn't be the one that usually ends this face"], "electron_barrier_eV": 3.18, "hole_barrier_eV": 2.43, "hse06_band_gap_eV": 5.61, "interface_energy_J_per_m2": 1.99, "interface_energy_with_no_reservoir_J_per_m2": 1.99, "values_are": "means over the cells", "cells_without_a_result": 0, "barrier_standard_error_eV": 0.16, "barrier_standard_error_is": "from the 0.27 eV by which such a contact's cells usually scatter", "chemical_potentials_against_the_elements_eV": {"Al": -1.63, "N": -1.63, "Bi": 0.0}, "cells": [{"contact_face": "(10-11)", "contact_strains_percent": [4.7, -5.3], "area_angstrom2": 58.5, "formula": "Al63Bi22N63", "electron_barrier_eV": 3.1, "hole_barrier_eV": 2.51, "interface_energy_J_per_m2": 1.96, "rough_electron_barrier_at_the_opposite_face_eV": 2.01, "k_mesh": [4, 4, 1], "largest_force_eV_per_angstrom": 0.081, "relaxation_settled": true, "thickest_mixed_layer_angstrom": 0.0, "contact_atoms": 22, "contact_atoms_over_3.6_angstrom_from_the_semiconductors": 12, "structure_from_the_learned_potential": {"lattice_angstrom": [[6.212, 5.38, 0.0], [-7.765, 2.69, 0.0], [-2.687, -2.743, 36.925]], "species": ["Bi", "Bi", "Bi", "Bi", "Bi", "Al", "Al", "Al", "Al", "Al", "Al", "Al", "N", "N", "N", "N", "N", "N", "N", "Al", "Al", "Al", "Al", "Al", "Al", "Al", "N", "N", "N", "N", "N", "N", "N", "Al", "Al", "Al", "Al", "Al", "Al", "Al", "N", "N", "N", "N", "N", "N", "N", "Al", "Al", "Al", "Al", "Al", "Al", "Al", "N", "N", "N", "N", "N", "N", "N", "Al", "Al", "Al", "Al", "Al", "Al", "Al", "N", "N", "N", "N", "N", "N", "N", "Al", "Al", "Al", "Al", "Al", "Al", "Al", "N", "N", "N", "N", "N", "N", "N", "Al", "Al", "Al", "Al", "Al", "Al", "Al", "N", "N", "N", "N", "N", "N", "N", "Al", "Al", "Al", "Al", "Al", "Al", "Al", "N", "N", "N", "N", "N", "N", "N", "Al", "Al", "Al", "Al", "Al", "Al", "Al", "N", "N", "N", "N", "N", "N", "N", "Bi", "Bi", "Bi", "Bi", "Bi", "Bi", "Bi", "Bi", "Bi", "Bi", "Bi", "Bi", "Bi", "Bi", "Bi", "Bi", "Bi"], "cartesian_positions_angstrom": [[-4.664, 2.69, -13.208], [-1.52, 2.26, -13.07], [-0.311, 5.513, -13.079], [1.826, 2.966, -13.079], [4.652, 4.468, -12.817], [-4.658, 2.69, -10.341], [-1.549, 2.688, -10.266], [1.549, 2.696, -10.269], [3.162, 5.344, -10.196], [0.004, 5.374, -10.27], [6.155, 5.352, -10.176], [-3.101, 5.445, -10.166], [-6.237, 3.566, -9.727], [-3.112, 3.619, -9.724], [1.588, 6.266, -9.726], [-0.002, 3.586, -9.666], [3.09, 3.573, -9.601], [-1.529, 6.269, -9.601], [-1.558, 0.916, -9.598], [-3.11, 3.591, -7.768], [-6.214, 3.582, -7.769], [1.561, 6.276, -7.771], [-0.0, 3.586, -7.75], [3.096, 3.582, -7.698], [-1.555, 0.907, -7.698], [-1.54, 6.272, -7.697], [-4.659, 2.689, -7.209], [0.021, 5.377, -7.179], [1.542, 2.674, -7.179], [-1.561, 2.706, -7.178], [-3.105, 5.373, -7.173], [-7.758, 2.693, -7.172], [3.1, 5.382, -7.169], [-4.658, 2.689, -5.276], [-3.106, 5.374, -5.256], [-1.555, 2.698, -5.261], [0.01, 5.378, -5.262], [0.006, 0.002, -5.255], [1.548, 2.683, -5.261], [3.102, 5.383, -5.254], [-6.208, 3.583, -4.69], [3.103, 3.585, -4.695], [-3.11, 3.584, -4.69], [-1.55, 6.273, -4.696], [-1.552, 0.899, -4.695], [0.0, 3.586, -4.689], [1.553, 6.281, -4.689], [-6.212, 3.586, -2.781], [3.106, 3.586, -2.781], [-3.106, 3.586, -2.781], [-1.553, 6.276, -2.781], [-1.553, 0.897, -2.781], [0.0, 3.586, -2.781], [1.553, 6.276, -2.781], [-4.659, 2.69, -2.193], [-3.106, 5.38, -2.193], [-1.553, 2.69, -2.193], [0.0, 5.38, -2.193], [0.0, 0.0, -2.193], [1.553, 2.69, -2.193], [3.106, 5.38, -2.193], [-4.659, 2.69, -0.294], [-3.106, 5.38, -0.294], [-1.553, 2.69, -0.294], [0.0, 5.38, -0.294], [0.0, 0.0, -0.294], [1.553, 2.69, -0.294], [3.106, 5.38, -0.294], [-6.212, 3.586, 0.294], [3.106, 3.586, 0.294], [-3.106, 3.586, 0.294], [-1.553, 6.276, 0.294], [-1.553, 0.897, 0.294], [0.0, 3.586, 0.294], [1.553, 6.276, 0.294], [-6.212, 3.586, 2.193], [3.106, 3.586, 2.193], [-3.106, 3.586, 2.193], [-1.553, 6.276, 2.193], [-1.553, 0.897, 2.193], [0.0, 3.586, 2.193], [1.553, 6.276, 2.193], [-4.659, 2.69, 2.781], [-3.106, 5.38, 2.781], [-1.553, 2.69, 2.781], [0.0, 5.38, 2.781], [0.0, 0.0, 2.781], [1.553, 2.69, 2.781], [3.106, 5.38, 2.781], [-4.653, 2.69, 4.677], [-3.108, 5.375, 4.676], [-1.555, 2.694, 4.676], [-0.002, 5.382, 4.681], [0.001, -0.0, 4.673], [1.553, 2.686, 4.681], [3.11, 5.381, 4.681], [-6.209, 3.575, 5.273], [3.109, 3.583, 5.268], [-3.106, 3.586, 5.302], [-1.564, 6.278, 5.273], [-1.545, 0.904, 5.275], [-0.004, 3.585, 5.268], [1.554, 6.28, 5.268], [3.111, 3.583, 7.159], [1.554, 6.282, 7.16], [-0.005, 3.584, 7.158], [-6.204, 3.566, 7.165], [-1.575, 6.279, 7.165], [-1.54, 0.914, 7.167], [-3.106, 3.586, 7.212], [3.12, 5.388, 7.717], [1.553, 2.672, 7.715], [-0.015, 5.387, 7.715], [-7.764, 2.689, 7.79], [-3.115, 5.384, 7.816], [-4.658, 2.679, 7.816], [-1.543, 2.696, 7.817], [1.559, 2.676, 9.583], [3.113, 5.386, 9.588], [-0.01, 5.383, 9.585], [0.0, -0.002, 9.685], [-3.155, 5.406, 9.736], [-4.656, 2.631, 9.736], [-1.503, 2.719, 9.737], [1.551, 6.19, 10.219], [3.032, 3.628, 10.219], [0.079, 3.628, 10.223], [-1.547, 6.268, 10.259], [-6.211, 3.593, 10.258], [-1.562, 0.892, 10.256], [-3.106, 3.585, 10.278], [1.537, 4.467, 12.008], [-1.309, 6.155, 12.54], [-6.25, 3.848, 12.539], [-1.757, 0.741, 12.539], [-3.104, 3.58, 12.556], [4.093, 3.543, 15.517], [-0.539, 2.66, 15.532], [1.02, 7.123, 15.524], [2.045, 1.734, 17.026], [-2.597, 0.856, 17.047], [-1.077, 5.36, 17.03], [1.503, 4.438, 19.403], [-3.15, 3.529, 19.409], [-0.053, -0.072, 19.408], [-0.578, 2.643, 20.902], [-5.204, 1.716, 20.921], [4.1, 3.545, 20.914]]}, "structure_relaxed_in_r2scan": {"lattice_angstrom": [[6.212, 5.38, 0.0], [-7.765, 2.69, 0.0], [-2.605, -3.43, 36.832]], "species": ["Bi", "Bi", "Bi", "Bi", "Bi", "Al", "Al", "Al", "Al", "Al", "Al", "Al", "N", "N", "N", "N", "N", "N", "N", "Al", "Al", "Al", "Al", "Al", "Al", "Al", "N", "N", "N", "N", "N", "N", "N", "Al", "Al", "Al", "Al", "Al", "Al", "Al", "N", "N", "N", "N", "N", "N", "N", "Al", "Al", "Al", "Al", "Al", "Al", "Al", "N", "N", "N", "N", "N", "N", "N", "Al", "Al", "Al", "Al", "Al", "Al", "Al", "N", "N", "N", "N", "N", "N", "N", "Al", "Al", "Al", "Al", "Al", "Al", "Al", "N", "N", "N", "N", "N", "N", "N", "Al", "Al", "Al", "Al", "Al", "Al", "Al", "N", "N", "N", "N", "N", "N", "N", "Al", "Al", "Al", "Al", "Al", "Al", "Al", "N", "N", "N", "N", "N", "N", "N", "Al", "Al", "Al", "Al", "Al", "Al", "Al", "N", "N", "N", "N", "N", "N", "N", "Bi", "Bi", "Bi", "Bi", "Bi", "Bi", "Bi", "Bi", "Bi", "Bi", "Bi", "Bi", "Bi", "Bi", "Bi", "Bi", "Bi"], "cartesian_positions_angstrom": [[-4.778, 2.708, -13.176], [-1.7, 2.444, -13.087], [-0.215, 5.324, -13.049], [2.122, 3.194, -13.035], [4.965, 4.582, -12.834], [-4.676, 2.686, -10.351], [-1.561, 2.688, -10.296], [1.56, 2.701, -10.296], [3.146, 5.343, -10.187], [-0.0, 5.355, -10.278], [6.142, 5.337, -10.232], [-3.094, 5.44, -10.194], [-6.253, 3.57, -9.734], [-3.125, 3.62, -9.723], [1.579, 6.262, -9.715], [-0.001, 3.568, -9.668], [3.103, 3.573, -9.598], [-1.524, 6.26, -9.601], [-1.567, 0.913, -9.612], [-3.112, 3.59, -7.786], [-6.222, 3.581, -7.796], [1.557, 6.274, -7.78], [-0.002, 3.58, -7.767], [3.099, 3.579, -7.708], [-1.555, 0.906, -7.722], [-1.54, 6.269, -7.715], [-4.665, 2.689, -7.204], [0.019, 5.373, -7.169], [1.543, 2.673, -7.172], [-1.564, 2.703, -7.172], [-3.104, 5.372, -7.163], [-7.761, 2.692, -7.167], [3.1, 5.382, -7.163], [-4.661, 2.69, -5.283], [-3.106, 5.373, -5.26], [-1.557, 2.696, -5.268], [0.008, 5.376, -5.266], [0.004, 0.002, -5.263], [1.548, 2.681, -5.267], [3.102, 5.383, -5.26], [-6.209, 3.582, -4.684], [3.103, 3.585, -4.689], [-3.112, 3.583, -4.684], [-1.55, 6.274, -4.688], [-1.552, 0.899, -4.688], [-0.0, 3.584, -4.683], [1.553, 6.281, -4.684], [-6.212, 3.586, -2.781], [3.106, 3.586, -2.781], [-3.106, 3.586, -2.781], [-1.553, 6.276, -2.781], [-1.553, 0.897, -2.781], [0.0, 3.586, -2.781], [1.553, 6.276, -2.781], [-4.659, 2.69, -2.193], [-3.106, 5.38, -2.193], [-1.553, 2.69, -2.193], [0.0, 5.38, -2.193], [0.0, 0.0, -2.193], [1.553, 2.69, -2.193], [3.106, 5.38, -2.193], [-4.659, 2.69, -0.294], [-3.106, 5.38, -0.294], [-1.553, 2.69, -0.294], [0.0, 5.38, -0.294], [0.0, 0.0, -0.294], [1.553, 2.69, -0.294], [3.106, 5.38, -0.294], [-6.212, 3.586, 0.294], [3.106, 3.586, 0.294], [-3.106, 3.586, 0.294], [-1.553, 6.276, 0.294], [-1.553, 0.897, 0.294], [0.0, 3.586, 0.294], [1.553, 6.276, 0.294], [-6.212, 3.586, 2.193], [3.106, 3.586, 2.193], [-3.106, 3.586, 2.193], [-1.553, 6.276, 2.193], [-1.553, 0.897, 2.193], [0.0, 3.586, 2.193], [1.553, 6.276, 2.193], [-4.659, 2.69, 2.781], [-3.106, 5.38, 2.781], [-1.553, 2.69, 2.781], [0.0, 5.38, 2.781], [0.0, 0.0, 2.781], [1.553, 2.69, 2.781], [3.106, 5.38, 2.781], [-4.657, 2.694, 4.683], [-3.111, 5.382, 4.682], [-1.557, 2.699, 4.681], [-0.005, 5.387, 4.688], [-0.002, 0.006, 4.678], [1.55, 2.692, 4.689], [3.106, 5.385, 4.688], [-6.212, 3.582, 5.266], [3.106, 3.589, 5.262], [-3.108, 3.592, 5.287], [-1.566, 6.286, 5.266], [-1.548, 0.909, 5.264], [-0.007, 3.591, 5.261], [1.551, 6.285, 5.262], [3.106, 3.593, 7.167], [1.549, 6.291, 7.166], [-0.012, 3.594, 7.164], [-6.208, 3.581, 7.167], [-1.576, 6.291, 7.167], [-1.548, 0.92, 7.164], [-3.109, 3.596, 7.202], [3.115, 5.398, 7.703], [1.546, 2.686, 7.703], [-0.021, 5.398, 7.704], [-7.77, 2.705, 7.776], [-3.114, 5.392, 7.791], [-4.661, 2.694, 7.791], [-1.555, 2.701, 7.79], [1.553, 2.706, 9.589], [3.097, 5.396, 9.591], [-0.018, 5.392, 9.589], [-0.009, 0.029, 9.684], [-3.163, 5.429, 9.719], [-4.657, 2.642, 9.717], [-1.513, 2.723, 9.719], [1.539, 6.21, 10.19], [3.036, 3.642, 10.181], [0.048, 3.63, 10.183], [-1.554, 6.299, 10.233], [-6.201, 3.613, 10.229], [-1.579, 0.907, 10.257], [-3.104, 3.604, 10.253], [1.48, 4.501, 12.078], [-1.317, 6.343, 12.514], [-6.09, 3.867, 12.508], [-1.931, 0.672, 12.543], [-3.036, 3.629, 12.525], [4.153, 3.421, 15.42], [-0.457, 2.534, 15.341], [1.126, 6.975, 15.39], [2.093, 1.627, 16.913], [-2.499, 0.776, 16.943], [-0.995, 5.274, 16.922], [1.645, 4.2, 19.27], [-3.054, 3.334, 19.307], [0.075, -0.325, 19.258], [-0.449, 2.443, 20.769], [-5.125, 1.524, 20.792], [4.217, 3.363, 20.862]]}}, {"contact_face": "(0001)", "contact_strains_percent": [2.8, 2.8], "area_angstrom2": 75.2, "formula": "Al81Bi30N81", "electron_barrier_eV": 3.18, "hole_barrier_eV": 2.43, "interface_energy_J_per_m2": 2.05, "rough_electron_barrier_at_the_opposite_face_eV": 2.36, "k_mesh": [4, 4, 1], "largest_force_eV_per_angstrom": 0.109, "relaxation_settled": true, "thickest_mixed_layer_angstrom": 0.0, "contact_atoms": 30, "contact_atoms_over_3.6_angstrom_from_the_semiconductors": 16, "structure_from_the_learned_potential": {"lattice_angstrom": [[9.318, 0.0, 0.0], [4.659, 8.069, 0.0], [1.122, 3.271, 37.696]], "species": ["Bi", "Bi", "Bi", "Bi", "Bi", "Bi", "Bi", "Al", "Al", "Al", "Al", "Al", "Al", "Al", "Al", "Al", "N", "N", "N", "N", "N", "N", "N", "N", "N", "Al", "Al", "Al", "Al", "Al", "Al", "Al", "Al", "Al", "N", "N", "N", "N", "N", "N", "N", "N", "N", "Al", "Al", "Al", "Al", "Al", "Al", "Al", "Al", "Al", "N", "N", "N", "N", "N", "N", "N", "N", "N", "Al", "Al", "Al", "Al", "Al", "Al", "Al", "Al", "Al", "N", "N", "N", "N", "N", "N", "N", "N", "N", "Al", "Al", "Al", "Al", "Al", "Al", "Al", "Al", "Al", "N", "N", "N", "N", "N", "N", "N", "N", "N", "Al", "Al", "Al", "Al", "Al", "Al", "Al", "Al", "Al", "N", "N", "N", "N", "N", "N", "N", "N", "N", "Al", "Al", "Al", "Al", "Al", "Al", "Al", "Al", "Al", "N", "N", "N", "N", "N", "N", "N", "N", "N", "Al", "Al", "Al", "Al", "Al", "Al", "Al", "Al", "Al", "N", "N", "N", "N", "N", "N", "N", "N", "N", "Al", "Al", "Al", "Al", "Al", "Al", "Al", "Al", "Al", "N", "N", "N", "N", "N", "N", "N", "N", "N", "Bi", "Bi", "Bi", "Bi", "Bi", "Bi", "Bi", "Bi", "Bi", "Bi", "Bi", "Bi", "Bi", "Bi", "Bi", "Bi", "Bi", "Bi", "Bi", "Bi", "Bi", "Bi", "Bi"], "cartesian_positions_angstrom": [[10.818, 2.65, -13.1], [7.525, 2.547, -13.106], [3.526, 0.243, -13.125], [9.245, 5.348, -13.098], [4.559, 3.624, -13.017], [11.616, 7.518, -13.025], [5.429, 6.733, -12.857], [10.851, 2.678, -10.261], [3.142, 0.022, -10.272], [4.673, 2.746, -10.276], [7.76, 2.686, -10.276], [4.684, 8.018, -10.245], [10.926, 8.053, -10.276], [6.181, 5.427, -10.245], [9.297, 5.368, -10.259], [12.411, 5.371, -10.019], [4.712, 0.926, -9.714], [1.566, 0.881, -9.684], [3.086, 3.568, -9.641], [6.225, 3.628, -9.671], [9.309, 3.581, -9.667], [7.757, 6.296, -9.684], [7.807, 0.887, -9.671], [10.845, 6.267, -9.642], [4.633, 6.26, -9.572], [4.678, 0.908, -7.771], [1.557, 0.893, -7.753], [6.219, 3.597, -7.751], [9.311, 3.583, -7.75], [3.099, 3.564, -7.712], [7.763, 6.282, -7.752], [7.777, 0.898, -7.751], [10.848, 6.28, -7.712], [4.662, 6.278, -7.672], [4.668, 2.692, -7.184], [3.122, 0.009, -7.2], [10.86, 2.68, -7.177], [6.218, 0.006, -7.186], [7.762, 2.687, -7.184], [0.007, 0.007, -7.166], [9.304, 5.375, -7.178], [6.222, 5.382, -7.166], [12.408, 5.37, -7.178], [0.004, 0.006, -5.253], [10.866, 2.685, -5.26], [12.418, 5.375, -5.252], [7.771, 8.072, -5.272], [4.665, 2.688, -5.264], [6.219, 5.378, -5.254], [10.872, 8.074, -5.264], [7.764, 2.689, -5.266], [9.312, 5.377, -5.26], [7.765, 0.897, -4.69], [9.316, 3.585, -4.69], [10.867, 6.277, -4.695], [1.558, 0.894, -4.69], [3.106, 3.582, -4.695], [4.657, 6.274, -4.697], [4.661, 0.897, -4.692], [6.213, 3.586, -4.689], [7.766, 6.281, -4.69], [7.765, 0.897, -2.781], [9.318, 3.586, -2.781], [10.871, 6.276, -2.781], [1.553, 0.897, -2.781], [3.106, 3.586, -2.781], [4.659, 6.276, -2.781], [4.659, 0.897, -2.781], [6.212, 3.586, -2.781], [7.765, 6.276, -2.781], [0.0, 0.0, -2.193], [10.871, 2.69, -2.193], [12.424, 5.38, -2.193], [7.765, 8.069, -2.193], [4.659, 2.69, -2.193], [6.212, 5.38, -2.193], [10.871, 8.069, -2.193], [7.765, 2.69, -2.193], [9.318, 5.38, -2.193], [0.0, 0.0, -0.294], [10.871, 2.69, -0.294], [12.424, 5.38, -0.294], [7.765, 8.069, -0.294], [4.659, 2.69, -0.294], [6.212, 5.38, -0.294], [10.871, 8.069, -0.294], [7.765, 2.69, -0.294], [9.318, 5.38, -0.294], [7.765, 0.897, 0.294], [9.318, 3.586, 0.294], [10.871, 6.276, 0.294], [1.553, 0.897, 0.294], [3.106, 3.586, 0.294], [4.659, 6.276, 0.294], [4.659, 0.897, 0.294], [6.212, 3.586, 0.294], [7.765, 6.276, 0.294], [7.765, 0.897, 2.193], [9.318, 3.586, 2.193], [10.871, 6.276, 2.193], [1.553, 0.897, 2.193], [3.106, 3.586, 2.193], [4.659, 6.276, 2.193], [4.659, 0.897, 2.193], [6.212, 3.586, 2.193], [7.765, 6.276, 2.193], [0.0, 0.0, 2.781], [10.871, 2.69, 2.781], [12.424, 5.38, 2.781], [7.765, 8.069, 2.781], [4.659, 2.69, 2.781], [6.212, 5.38, 2.781], [10.871, 8.069, 2.781], [7.765, 2.69, 2.781], [9.318, 5.38, 2.781], [-0.0, 0.0, 4.681], [10.872, 2.693, 4.68], [12.422, 5.378, 4.68], [7.767, 8.07, 4.681], [4.658, 2.691, 4.675], [6.212, 5.378, 4.68], [10.872, 8.067, 4.675], [7.768, 2.691, 4.675], [9.322, 5.378, 4.68], [7.758, 0.9, 5.267], [9.319, 3.587, 5.293], [10.871, 6.275, 5.293], [1.553, 0.904, 5.266], [3.105, 3.586, 5.293], [4.653, 6.272, 5.266], [4.666, 0.9, 5.266], [6.212, 3.578, 5.267], [7.771, 6.272, 5.266], [6.212, 3.574, 7.154], [4.67, 0.903, 7.154], [7.755, 0.902, 7.154], [1.553, 0.907, 7.159], [7.774, 6.271, 7.159], [4.65, 6.271, 7.16], [10.871, 6.272, 7.197], [3.102, 3.589, 7.196], [9.323, 3.589, 7.197], [3.119, 0.007, 7.701], [9.305, 0.007, 7.703], [6.212, 5.363, 7.702], [7.764, 2.689, 7.787], [4.661, 2.689, 7.787], [6.212, 0.002, 7.788], [12.424, 5.38, 7.814], [9.317, 5.381, 7.815], [1.554, 2.689, 7.814], [3.11, 0.002, 9.573], [13.975, 8.069, 9.576], [6.211, 5.372, 9.575], [7.76, 2.684, 9.683], [4.668, 2.684, 9.684], [6.213, 0.009, 9.685], [3.151, 5.404, 9.73], [9.276, 5.404, 9.731], [1.554, 2.639, 9.73], [4.728, 6.313, 10.186], [7.695, 6.315, 10.186], [1.554, 0.816, 10.186], [7.782, 0.887, 10.249], [4.643, 0.886, 10.249], [6.214, 3.6, 10.248], [9.313, 3.583, 10.288], [3.112, 3.583, 10.289], [10.871, 6.283, 10.292], [6.226, 7.168, 12.033], [8.049, 0.738, 12.54], [4.369, 0.728, 12.542], [6.217, 3.887, 12.545], [3.132, 3.576, 12.576], [9.305, 3.574, 12.578], [10.877, 6.303, 12.582], [8.451, 0.349, 15.997], [10.792, 4.372, 16.025], [3.815, 0.349, 15.985], [6.133, 4.364, 16.009], [3.812, 3.021, 17.544], [6.134, 7.075, 17.514], [8.461, 3.021, 17.552], [10.784, 7.07, 17.547], [6.131, 1.678, 20.001], [8.485, 5.736, 19.949], [1.439, 1.657, 19.944], [3.807, 5.717, 19.984], [10.786, 4.359, 21.486], [8.468, 0.328, 21.534], [6.148, 4.386, 21.516], [3.78, 0.336, 21.501]]}, "structure_relaxed_in_r2scan": {"lattice_angstrom": [[9.318, 0.0, 0.0], [4.659, 8.069, 0.0], [1.119, 3.703, 37.7]], "species": ["Bi", "Bi", "Bi", "Bi", "Bi", "Bi", "Bi", "Al", "Al", "Al", "Al", "Al", "Al", "Al", "Al", "Al", "N", "N", "N", "N", "N", "N", "N", "N", "N", "Al", "Al", "Al", "Al", "Al", "Al", "Al", "Al", "Al", "N", "N", "N", "N", "N", "N", "N", "N", "N", "Al", "Al", "Al", "Al", "Al", "Al", "Al", "Al", "Al", "N", "N", "N", "N", "N", "N", "N", "N", "N", "Al", "Al", "Al", "Al", "Al", "Al", "Al", "Al", "Al", "N", "N", "N", "N", "N", "N", "N", "N", "N", "Al", "Al", "Al", "Al", "Al", "Al", "Al", "Al", "Al", "N", "N", "N", "N", "N", "N", "N", "N", "N", "Al", "Al", "Al", "Al", "Al", "Al", "Al", "Al", "Al", "N", "N", "N", "N", "N", "N", "N", "N", "N", "Al", "Al", "Al", "Al", "Al", "Al", "Al", "Al", "Al", "N", "N", "N", "N", "N", "N", "N", "N", "N", "Al", "Al", "Al", "Al", "Al", "Al", "Al", "Al", "Al", "N", "N", "N", "N", "N", "N", "N", "N", "N", "Al", "Al", "Al", "Al", "Al", "Al", "Al", "Al", "Al", "N", "N", "N", "N", "N", "N", "N", "N", "N", "Bi", "Bi", "Bi", "Bi", "Bi", "Bi", "Bi", "Bi", "Bi", "Bi", "Bi", "Bi", "Bi", "Bi", "Bi", "Bi", "Bi", "Bi", "Bi", "Bi", "Bi", "Bi", "Bi"], "cartesian_positions_angstrom": [[10.604, 2.785, -13.135], [7.355, 2.125, -13.004], [3.594, 0.538, -13.06], [8.951, 5.499, -13.07], [4.979, 4.215, -12.862], [11.755, 6.777, -12.937], [5.466, 7.443, -12.996], [10.845, 2.703, -10.294], [3.135, 0.046, -10.295], [4.679, 2.759, -10.281], [7.75, 2.644, -10.254], [4.727, 8.034, -10.258], [10.929, 8.038, -10.247], [6.162, 5.363, -10.266], [9.257, 5.377, -10.26], [12.401, 5.411, -10.254], [4.721, 0.929, -9.703], [1.581, 0.922, -9.662], [3.084, 3.6, -9.69], [6.242, 3.59, -9.625], [9.289, 3.582, -9.673], [7.714, 6.306, -9.692], [7.822, 0.849, -9.652], [10.821, 6.25, -9.636], [4.636, 6.261, -9.628], [4.684, 0.908, -7.778], [1.563, 0.905, -7.76], [6.222, 3.585, -7.737], [9.305, 3.582, -7.763], [3.098, 3.589, -7.769], [7.747, 6.286, -7.772], [7.784, 0.88, -7.748], [10.851, 6.268, -7.739], [4.653, 6.27, -7.734], [4.654, 2.695, -7.181], [3.124, 0.011, -7.192], [10.866, 2.697, -7.177], [6.219, -0.004, -7.171], [7.767, 2.673, -7.163], [0.019, -0.005, -7.162], [9.294, 5.376, -7.176], [6.211, 5.38, -7.163], [12.411, 5.376, -7.167], [0.008, -0.001, -5.263], [10.869, 2.692, -5.272], [12.42, 5.376, -5.264], [7.771, 8.072, -5.279], [4.656, 2.69, -5.272], [6.213, 5.381, -5.264], [10.872, 8.069, -5.267], [7.767, 2.684, -5.263], [9.308, 5.377, -5.27], [7.768, 0.892, -4.682], [9.317, 3.586, -4.682], [10.865, 6.274, -4.687], [1.56, 0.898, -4.685], [3.105, 3.584, -4.683], [4.657, 6.274, -4.683], [4.661, 0.898, -4.686], [6.212, 3.585, -4.686], [7.763, 6.282, -4.683], [7.765, 0.897, -2.781], [9.318, 3.586, -2.781], [10.871, 6.276, -2.781], [1.553, 0.897, -2.781], [3.106, 3.586, -2.781], [4.659, 6.276, -2.781], [4.659, 0.897, -2.781], [6.212, 3.586, -2.781], [7.765, 6.276, -2.781], [0.0, 0.0, -2.193], [10.871, 2.69, -2.193], [12.424, 5.38, -2.193], [7.765, 8.069, -2.193], [4.659, 2.69, -2.193], [6.212, 5.38, -2.193], [10.871, 8.069, -2.193], [7.765, 2.69, -2.193], [9.318, 5.38, -2.193], [0.0, 0.0, -0.294], [10.871, 2.69, -0.294], [12.424, 5.38, -0.294], [7.765, 8.069, -0.294], [4.659, 2.69, -0.294], [6.212, 5.38, -0.294], [10.871, 8.069, -0.294], [7.765, 2.69, -0.294], [9.318, 5.38, -0.294], [7.765, 0.897, 0.294], [9.318, 3.586, 0.294], [10.871, 6.276, 0.294], [1.553, 0.897, 0.294], [3.106, 3.586, 0.294], [4.659, 6.276, 0.294], [4.659, 0.897, 0.294], [6.212, 3.586, 0.294], [7.765, 6.276, 0.294], [7.765, 0.897, 2.193], [9.318, 3.586, 2.193], [10.871, 6.276, 2.193], [1.553, 0.897, 2.193], [3.106, 3.586, 2.193], [4.659, 6.276, 2.193], [4.659, 0.897, 2.193], [6.212, 3.586, 2.193], [7.765, 6.276, 2.193], [0.0, 0.0, 2.781], [10.871, 2.69, 2.781], [12.424, 5.38, 2.781], [7.765, 8.069, 2.781], [4.659, 2.69, 2.781], [6.212, 5.38, 2.781], [10.871, 8.069, 2.781], [7.765, 2.69, 2.781], [9.318, 5.38, 2.781], [-0.0, 0.0, 4.689], [10.868, 2.692, 4.684], [12.421, 5.377, 4.684], [7.763, 8.07, 4.689], [4.657, 2.687, 4.68], [6.211, 5.376, 4.686], [10.872, 8.071, 4.68], [7.765, 2.69, 4.68], [9.32, 5.381, 4.683], [7.76, 0.901, 5.264], [9.315, 3.59, 5.278], [10.872, 6.279, 5.278], [1.552, 0.905, 5.265], [3.105, 3.584, 5.276], [4.653, 6.271, 5.259], [4.664, 0.897, 5.263], [6.211, 3.576, 5.26], [7.768, 6.272, 5.258], [6.208, 3.568, 7.155], [4.665, 0.893, 7.161], [7.763, 0.902, 7.163], [1.548, 0.908, 7.176], [7.768, 6.272, 7.161], [4.651, 6.266, 7.163], [10.876, 6.275, 7.187], [3.093, 3.587, 7.183], [9.323, 3.602, 7.185], [3.113, 0.002, 7.693], [9.306, -0.003, 7.692], [6.212, 5.354, 7.689], [7.772, 2.697, 7.769], [4.648, 2.684, 7.765], [6.218, 0.002, 7.773], [12.42, 5.372, 7.787], [9.322, 5.393, 7.791], [1.543, 2.703, 7.792], [3.074, -0.003, 9.585], [13.996, 8.058, 9.588], [6.203, 5.356, 9.574], [7.767, 2.687, 9.674], [4.646, 2.652, 9.668], [6.23, 0.026, 9.684], [3.154, 5.391, 9.704], [9.281, 5.433, 9.707], [1.529, 2.646, 9.72], [4.716, 6.287, 10.154], [7.688, 6.296, 10.163], [1.546, 0.852, 10.145], [7.808, 0.898, 10.229], [4.632, 0.858, 10.22], [6.195, 3.565, 10.213], [9.298, 3.632, 10.288], [3.101, 3.568, 10.267], [10.899, 6.298, 10.266], [6.225, 6.962, 12.139], [8.334, 0.882, 12.534], [4.283, 0.591, 12.531], [6.165, 3.648, 12.518], [3.045, 3.474, 12.548], [9.188, 3.987, 12.567], [11.128, 6.383, 12.541], [8.795, 0.587, 15.878], [11.15, 4.614, 15.927], [4.171, 0.578, 15.942], [6.494, 4.585, 15.873], [4.179, 3.276, 17.465], [6.464, 7.281, 17.418], [8.807, 3.257, 17.446], [11.162, 7.306, 17.467], [6.298, 1.792, 19.973], [8.636, 5.882, 19.817], [1.608, 1.789, 19.925], [4.037, 5.853, 19.958], [10.935, 4.52, 21.412], [8.632, 0.461, 21.566], [6.379, 4.505, 21.484], [3.941, 0.435, 21.487]]}}, {"contact_face": "(0001)", "contact_strains_percent": [4.7, 4.7], "area_angstrom2": 58.5, "formula": "Al63Bi22N63", "electron_barrier_eV": 3.25, "hole_barrier_eV": 2.36, "interface_energy_J_per_m2": 1.94, "rough_electron_barrier_at_the_opposite_face_eV": 2.1, "k_mesh": [4, 4, 1], "largest_force_eV_per_angstrom": 0.108, "relaxation_settled": true, "thickest_mixed_layer_angstrom": 0.0, "contact_atoms": 22, "contact_atoms_over_3.6_angstrom_from_the_semiconductors": 12, "structure_from_the_learned_potential": {"lattice_angstrom": [[6.212, 5.38, 0.0], [-7.765, 2.69, 0.0], [-2.616, 0.877, 36.958]], "species": ["Bi", "Bi", "Bi", "Bi", "Bi", "Al", "Al", "Al", "Al", "Al", "Al", "Al", "N", "N", "N", "N", "N", "N", "N", "Al", "Al", "Al", "Al", "Al", "Al", "Al", "N", "N", "N", "N", "N", "N", "N", "Al", "Al", "Al", "Al", "Al", "Al", "Al", "N", "N", "N", "N", "N", "N", "N", "Al", "Al", "Al", "Al", "Al", "Al", "Al", "N", "N", "N", "N", "N", "N", "N", "Al", "Al", "Al", "Al", "Al", "Al", "Al", "N", "N", "N", "N", "N", "N", "N", "Al", "Al", "Al", "Al", "Al", "Al", "Al", "N", "N", "N", "N", "N", "N", "N", "Al", "Al", "Al", "Al", "Al", "Al", "Al", "N", "N", "N", "N", "N", "N", "N", "Al", "Al", "Al", "Al", "Al", "Al", "Al", "N", "N", "N", "N", "N", "N", "N", "Al", "Al", "Al", "Al", "Al", "Al", "Al", "N", "N", "N", "N", "N", "N", "N", "Bi", "Bi", "Bi", "Bi", "Bi", "Bi", "Bi", "Bi", "Bi", "Bi", "Bi", "Bi", "Bi", "Bi", "Bi", "Bi", "Bi"], "cartesian_positions_angstrom": [[3.093, 5.375, -13.136], [1.219, 2.832, -13.108], [-1.536, 7.642, -13.101], [-4.368, 2.947, -13.108], [-1.566, 4.468, -12.8], [3.106, 5.38, -10.33], [1.557, 2.687, -10.276], [6.213, 5.379, -10.271], [-4.66, 2.692, -10.274], [-3.049, 5.342, -10.198], [-0.058, 5.352, -10.177], [-1.547, 2.757, -10.176], [1.526, 6.258, -9.72], [3.14, 3.572, -9.722], [-1.556, 0.931, -9.72], [-6.213, 3.586, -9.682], [0.027, 3.58, -9.604], [-1.559, 6.299, -9.602], [-3.123, 3.57, -9.603], [3.114, 3.584, -7.77], [1.549, 6.272, -7.767], [-1.554, 0.903, -7.767], [-6.212, 3.587, -7.757], [-1.554, 6.287, -7.7], [0.012, 3.58, -7.7], [-3.116, 3.582, -7.701], [3.107, 5.379, -7.212], [1.572, 2.686, -7.18], [-4.671, 2.676, -7.18], [-0.006, 0.017, -7.18], [-1.553, 2.685, -7.172], [0.005, 5.381, -7.172], [-3.109, 5.382, -7.17], [-4.664, 2.684, -5.262], [-3.109, 5.383, -5.255], [-1.553, 2.684, -5.256], [0.006, 5.381, -5.256], [-0.001, 0.008, -5.262], [1.562, 2.687, -5.262], [3.107, 5.379, -5.277], [-6.212, 3.586, -4.688], [3.106, 3.591, -4.689], [-3.109, 3.585, -4.695], [-1.552, 6.279, -4.695], [-1.558, 0.893, -4.69], [0.003, 3.584, -4.695], [1.558, 6.273, -4.69], [-6.212, 3.586, -2.781], [3.106, 3.586, -2.781], [-3.106, 3.586, -2.781], [-1.553, 6.276, -2.781], [-1.553, 0.897, -2.781], [0.0, 3.586, -2.781], [1.553, 6.276, -2.781], [-4.659, 2.69, -2.193], [-3.106, 5.38, -2.193], [-1.553, 2.69, -2.193], [0.0, 5.38, -2.193], [0.0, 0.0, -2.193], [1.553, 2.69, -2.193], [3.106, 5.38, -2.193], [-4.659, 2.69, -0.294], [-3.106, 5.38, -0.294], [-1.553, 2.69, -0.294], [0.0, 5.38, -0.294], [0.0, 0.0, -0.294], [1.553, 2.69, -0.294], [3.106, 5.38, -0.294], [-6.212, 3.586, 0.294], [3.106, 3.586, 0.294], [-3.106, 3.586, 0.294], [-1.553, 6.276, 0.294], [-1.553, 0.897, 0.294], [0.0, 3.586, 0.294], [1.553, 6.276, 0.294], [-6.212, 3.586, 2.193], [3.106, 3.586, 2.193], [-3.106, 3.586, 2.193], [-1.553, 6.276, 2.193], [-1.553, 0.897, 2.193], [0.0, 3.586, 2.193], [1.553, 6.276, 2.193], [-4.659, 2.69, 2.781], [-3.106, 5.38, 2.781], [-1.553, 2.69, 2.781], [0.0, 5.38, 2.781], [0.0, 0.0, 2.781], [1.553, 2.69, 2.781], [3.106, 5.38, 2.781], [-4.661, 2.694, 4.677], [-3.108, 5.382, 4.681], [-1.553, 2.686, 4.681], [0.005, 5.381, 4.682], [0.006, 0.001, 4.677], [1.552, 2.685, 4.677], [3.107, 5.38, 4.674], [-6.211, 3.586, 5.304], [3.095, 3.588, 5.275], [-3.11, 3.585, 5.269], [-1.551, 6.28, 5.269], [-1.55, 0.886, 5.275], [0.003, 3.583, 5.269], [1.561, 6.284, 5.276], [-1.552, 6.283, 7.16], [-3.111, 3.584, 7.159], [0.005, 3.583, 7.16], [3.085, 3.589, 7.166], [-1.545, 0.877, 7.166], [1.566, 6.293, 7.167], [-6.211, 3.587, 7.213], [0.014, 5.388, 7.718], [-1.553, 2.673, 7.717], [-3.12, 5.388, 7.717], [3.106, 5.379, 7.79], [-1.552, 8.059, 7.818], [1.544, 2.695, 7.817], [-4.648, 2.696, 7.818], [0.007, 5.387, 9.588], [-1.547, 2.677, 9.586], [-3.116, 5.383, 9.586], [3.107, 5.378, 9.686], [-1.55, 8.01, 9.738], [1.504, 2.717, 9.738], [-4.608, 2.72, 9.739], [-0.074, 3.63, 10.218], [-1.555, 6.189, 10.219], [-3.027, 3.628, 10.222], [-1.551, 0.903, 10.259], [3.113, 3.579, 10.26], [1.545, 6.273, 10.258], [-6.211, 3.586, 10.279], [-1.564, 4.471, 12.013], [3.354, 3.475, 12.54], [-1.592, 1.154, 12.539], [1.35, 6.116, 12.54], [-6.208, 3.582, 12.554], [-3.61, 2.664, 15.545], [-2.092, 7.101, 15.543], [0.974, 3.569, 15.536], [3.081, 5.331, 17.042], [-1.577, 4.452, 17.091], [-6.226, 3.553, 17.016], [-4.167, 5.339, 19.446], [-1.066, 1.75, 19.436], [0.488, 6.242, 19.386], [-3.664, 2.62, 20.931], [-2.07, 7.136, 20.928], [0.992, 3.567, 20.92]]}, "structure_relaxed_in_r2scan": {"lattice_angstrom": [[6.212, 5.38, 0.0], [-7.765, 2.69, 0.0], [-2.64, 0.681, 36.75]], "species": ["Bi", "Bi", "Bi", "Bi", "Bi", "Al", "Al", "Al", "Al", "Al", "Al", "Al", "N", "N", "N", "N", "N", "N", "N", "Al", "Al", "Al", "Al", "Al", "Al", "Al", "N", "N", "N", "N", "N", "N", "N", "Al", "Al", "Al", "Al", "Al", "Al", "Al", "N", "N", "N", "N", "N", "N", "N", "Al", "Al", "Al", "Al", "Al", "Al", "Al", "N", "N", "N", "N", "N", "N", "N", "Al", "Al", "Al", "Al", "Al", "Al", "Al", "N", "N", "N", "N", "N", "N", "N", "Al", "Al", "Al", "Al", "Al", "Al", "Al", "N", "N", "N", "N", "N", "N", "N", "Al", "Al", "Al", "Al", "Al", "Al", "Al", "N", "N", "N", "N", "N", "N", "N", "Al", "Al", "Al", "Al", "Al", "Al", "Al", "N", "N", "N", "N", "N", "N", "N", "Al", "Al", "Al", "Al", "Al", "Al", "Al", "N", "N", "N", "N", "N", "N", "N", "Bi", "Bi", "Bi", "Bi", "Bi", "Bi", "Bi", "Bi", "Bi", "Bi", "Bi", "Bi", "Bi", "Bi", "Bi", "Bi", "Bi"], "cartesian_positions_angstrom": [[2.905, 5.37, -13.119], [1.293, 2.573, -13.053], [-1.79, 7.788, -13.14], [-4.089, 3.153, -13.084], [-1.276, 4.55, -12.809], [3.082, 5.379, -10.348], [1.556, 2.663, -10.277], [6.197, 5.383, -10.308], [-4.654, 2.696, -10.295], [-3.055, 5.345, -10.194], [-0.072, 5.338, -10.214], [-1.535, 2.764, -10.22], [1.504, 6.264, -9.72], [3.137, 3.569, -9.717], [-1.571, 0.939, -9.73], [-6.216, 3.563, -9.675], [0.037, 3.571, -9.594], [-1.567, 6.305, -9.609], [-3.113, 3.572, -9.608], [3.112, 3.583, -7.784], [1.542, 6.274, -7.79], [-1.558, 0.906, -7.794], [-6.214, 3.579, -7.77], [-1.556, 6.291, -7.72], [0.014, 3.579, -7.713], [-3.113, 3.58, -7.717], [3.102, 5.381, -7.207], [1.573, 2.682, -7.169], [-4.668, 2.676, -7.17], [-0.012, 0.018, -7.17], [-1.552, 2.684, -7.164], [0.001, 5.383, -7.164], [-3.11, 5.382, -7.164], [-4.664, 2.683, -5.267], [-3.109, 5.382, -5.262], [-1.554, 2.685, -5.262], [0.003, 5.382, -5.262], [-0.005, 0.008, -5.268], [1.563, 2.686, -5.267], [3.105, 5.38, -5.286], [-6.212, 3.585, -4.682], [3.107, 3.592, -4.684], [-3.109, 3.586, -4.687], [-1.553, 6.28, -4.687], [-1.559, 0.895, -4.683], [0.003, 3.584, -4.688], [1.556, 6.273, -4.684], [-6.212, 3.586, -2.781], [3.106, 3.586, -2.781], [-3.106, 3.586, -2.781], [-1.553, 6.276, -2.781], [-1.553, 0.897, -2.781], [0.0, 3.586, -2.781], [1.553, 6.276, -2.781], [-4.659, 2.69, -2.193], [-3.106, 5.38, -2.193], [-1.553, 2.69, -2.193], [0.0, 5.38, -2.193], [0.0, 0.0, -2.193], [1.553, 2.69, -2.193], [3.106, 5.38, -2.193], [-4.659, 2.69, -0.294], [-3.106, 5.38, -0.294], [-1.553, 2.69, -0.294], [0.0, 5.38, -0.294], [0.0, 0.0, -0.294], [1.553, 2.69, -0.294], [3.106, 5.38, -0.294], [-6.212, 3.586, 0.294], [3.106, 3.586, 0.294], [-3.106, 3.586, 0.294], [-1.553, 6.276, 0.294], [-1.553, 0.897, 0.294], [0.0, 3.586, 0.294], [1.553, 6.276, 0.294], [-6.212, 3.586, 2.193], [3.106, 3.586, 2.193], [-3.106, 3.586, 2.193], [-1.553, 6.276, 2.193], [-1.553, 0.897, 2.193], [0.0, 3.586, 2.193], [1.553, 6.276, 2.193], [-4.659, 2.69, 2.781], [-3.106, 5.38, 2.781], [-1.553, 2.69, 2.781], [0.0, 5.38, 2.781], [0.0, 0.0, 2.781], [1.553, 2.69, 2.781], [3.106, 5.38, 2.781], [-4.661, 2.692, 4.682], [-3.109, 5.381, 4.689], [-1.554, 2.686, 4.689], [0.002, 5.379, 4.689], [0.004, -0.002, 4.683], [1.55, 2.686, 4.683], [3.106, 5.379, 4.678], [-6.211, 3.585, 5.284], [3.096, 3.59, 5.263], [-3.111, 3.584, 5.258], [-1.552, 6.278, 5.259], [-1.551, 0.885, 5.262], [0.003, 3.582, 5.26], [1.56, 6.282, 5.262], [-1.553, 6.279, 7.165], [-3.114, 3.581, 7.163], [0.004, 3.582, 7.166], [3.088, 3.589, 7.165], [-1.545, 0.88, 7.164], [1.562, 6.287, 7.162], [-6.211, 3.584, 7.2], [0.013, 5.386, 7.699], [-1.556, 2.673, 7.696], [-3.122, 5.384, 7.699], [3.106, 5.382, 7.77], [-1.551, 8.062, 7.784], [1.549, 2.69, 7.783], [-4.657, 2.686, 7.784], [-0.008, 5.379, 9.591], [-1.548, 2.689, 9.584], [-3.113, 5.373, 9.588], [3.104, 5.39, 9.678], [-1.544, 8.002, 9.711], [1.499, 2.719, 9.712], [-4.614, 2.705, 9.713], [-0.064, 3.623, 10.17], [-1.562, 6.196, 10.182], [-3.053, 3.61, 10.174], [-1.536, 0.905, 10.222], [3.11, 3.588, 10.219], [1.535, 6.266, 10.251], [-6.203, 3.585, 10.243], [-1.617, 4.452, 12.093], [3.346, 3.603, 12.491], [-1.405, 1.149, 12.496], [1.19, 6.002, 12.531], [-6.12, 3.591, 12.516], [-3.57, 2.699, 15.349], [-2.008, 7.114, 15.426], [0.996, 3.589, 15.443], [3.15, 5.372, 16.925], [-1.56, 4.458, 17.011], [-6.152, 3.566, 16.937], [-4.13, 5.509, 19.299], [-1.06, 1.864, 19.299], [0.474, 6.384, 19.278], [-3.661, 2.768, 20.8], [-2.073, 7.295, 20.9], [1.038, 3.676, 20.793]]}}], "run_times": ["structure search with the learned potential PET-MAD, 3 runs (148 to 192 atoms): 497 to 679 s each on 16 vCPUs (AMD EPYC, Intel Xeon).", "r²SCAN relaxation in our DFT code, 3 runs (148 to 192 atoms): 127 to 612 s each on 16 vCPUs (AMD EPYC).", "r²SCAN single point in our DFT code (148 atoms): 308 s on 16 vCPUs (AMD EPYC).", "r²SCAN single point in our DFT code, 2 runs (148 to 192 atoms): 98 to 186 s each on 16 vCPUs (AMD EPYC)."]}